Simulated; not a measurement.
{"formula": "SrNiGe3", "space_group": "I4mm", "property": "surface energy and work function", "of": {"face": "(1 0 1)", "terminations": ["Sr, with Ge at 1.00 Å and Ni at 1.39 Å beneath it as cut", "Ge, with Ge at 0.65 Å and Ni at 1.60 Å beneath it as cut"]}, "method": {"name": "r²SCAN on a slab", "program": "dft", "known_error": "In our r²SCAN tests, work functions were 0.2 eV too low on average and up to 0.7 (37 faces of 16 crystals), and five elements' mean surface energies within 21% of measurement; compounds' are untested."}, "notes": ["The slab has no spin, so any moment that Ni would take up at the face is left out.", "The surface stress is rough: in our test on one face of a metal, it went from 0.8 to 1.9 N/m with the mesh and the thickness.", "The cut breaks 25.3 Sr–Ge (3.20 to 3.32 Å), 8.4 Sr–Ni (3.44 Å), 4.2 Ge–Ge (2.72 Å) and 4.2 Ni–Ge (2.40 Å) bonds per nm², for the two new faces together.", "The slab's two sides differ, so its energy and stress are their means, and any pair of numbers is in the order of the terminations.", "The slab is bare and stoichiometric. A learned potential (PET-OMat) chose its cut and starting positions, from which r²SCAN relaxed it, with its middle held. A reconstruction may have been missed, and no other thickness was tried."], "structure": {"cell": {"a": 4.364, "c": 9.976}, "sites": [["Sr", "2a", 0, 0, 0], ["Ni", "2a", 0, 0, 0.3484], ["Ge", "2a", 0, 0, 0.586], ["Ge", "4b", 0, 0.5, 0.249]], "relaxed_in": "r²SCAN", "starting_structure": "a calculated one from the Open Quantum Materials Database", "slab": {"atoms": 20, "thickness_A": 16.0, "surface_cell": {"a": 4.36, "b": 5.87, "gamma": 111.8}}}, "values": {"mean_surface_energy_J_per_m2": 0.99, "work_function_eV": [1.91, 4.68], "mean_tensile_surface_stress_averaged_over_directions_N_per_m": 1.5, "outer_atoms_move_out_from_slab_middle_A": [{"Sr": -0.14}, {"Ge": -0.07}]}, "ground_state": {"method": "r²SCAN", "program": "dft", "energy_above_hull_meV_per_atom": 0, "magnetic_order": "none"}, "notes_on_the_results": {"notes": ["Another cut of this face gives 0.93 J/m², as the mean of its two sides."]}, "run_times": {"this_property": ["The learned potential PET-OMat, first guess at the structure, which DFT may not use (5 atoms): 7 s on 4 vCPUs (Intel Xeon).", "The learned potential PET-OMat, screening and relaxations of candidate slabs, 3 runs (at most 112 atoms): from 31 s (1 face) to 1.9 min (12 faces) on 16 vCPUs (AMD EPYC), summing to 3.0 min.", "r²SCAN relaxation in a fixed cell, 5 runs (cell with vacuum): from 16 s (15 atoms, 81 k-points, 5 steps) to 2.8 min (40 atoms, 35 k-points, 5 steps) on 16 vCPUs, summing to 7.4 min.", "r²SCAN single point, 6 runs: from 33 s (10 atoms, 1,053 k-points) to 2.9 min (40 atoms, 70 k-points, cell with vacuum) on 16 vCPUs (AMD EPYC), summing to 7.7 min.", "r²SCAN single point, 4 runs: from 23 s (5 atoms, 13×13×13 k-mesh) to 76 s (5 atoms, 2,873 k-points) on 4 vCPUs (AMD EPYC), summing to 3.5 min.", "Together these used 5.1 vCPU-hours.", "These runs were for 5 cuts of its faces together."]}}